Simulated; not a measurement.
{"formula": "C7H2NBr2Cl", "space_group": "P2_1/m", "property": "lattice thermal conductivity", "of": {"temperature_K": 300}, "method": {"name": "the phonons' Boltzmann equation with three-phonon, four-phonon and isotope scattering, and wave-like tunnelling between branches, on forces from r²SCAN+rVV10", "program": "The DFT code, phono3py 4.13 and FourPhonon 1.3, with our own scripts for the force constants", "known_error": "In our tests near 300 K, some in PBEsol, crystals that were too anharmonic for this method or had imaginary modes came out at 0.3 to 4 times the measured value."}, "notes": ["Wavevectors q are in the reciprocal axes of the conventional cell.", "The remaining notes are on the crystal's structure and ground state.", "In a crystal of molecules, the gap in r²SCAN+rVV10 was typically 35 to 45% narrower than by G₀W₀ in our tests."], "caution": "Some of these results are doubtful; see the notes after them.", "structure": {"cell": {"a": 4.717, "b": 10.022, "c": 8.5, "beta": 93.31}, "sites": [["C", "2e", 0.1129, 0.25, 0.3016], ["C", "2e", 0.3358, 0.25, 0.4206], ["C", "2e", 0.6726, 0.25, 0.0703], ["C", "4f", 0.0015, 0.1296, 0.24], ["C", "4f", 0.2186, 0.6286, 0.8749], ["H", "4f", 0.3016, 0.535, 0.921], ["N", "2e", 0.5181, 0.25, 0.5177], ["Br", "4f", 0.1633, 0.533, 0.3101], ["Cl", "2e", 0.3977, 0.25, 0.9274]], "relaxed_in": "r²SCAN+rVV10", "starting_structure": "a measured one from the Crystallography Open Database"}, "values": {"conductivity_W_per_m_K": null}, "ground_state": {"method": "r²SCAN+rVV10", "program": "dft", "energy_above_hull_meV_per_atom": 309, "magnetic_order": "none"}, "notes_on_the_results": {"notes": ["The conductivity isn't settled, since the calculation gives its phonons a mean width of 10.3% of their frequencies, which is too wide for the method, whose limit is 8%. That width may be the method's error, since the crystal has stiff bonds, with phonons up to 3211 cm⁻¹, and where such bonds swing, as in a molecular ion, this method can overstate four-phonon scattering. Without four-phonon scattering, whose calculated rates are unsure once they are so high, the mean width would be 1.7%. The fitted force constants give no imaginary phonon.", "Much of the heat would pass by tunnelling between modes, which this method overestimates in a crystal of weakly bound layers, chains or molecules. The solution itself came to 1.02 W/(m K), as a mean over directions. That and the figures below may be far off, and count as no values. In our tests, crystals that were too anharmonic mostly came out at 0.4 to 0.9 times their measured conductivities, but CuI at 4 times. The force constants were fitted to the forces in 70 randomly displaced supercells, with Born charges found by perturbation theory with r²SCAN.", "By direction, the solution came to 0.96 W/(m K) along a, 1.10 along b and 0.92 along c, and its principal values are 0.43, 1.10 and 1.52. The lowest lies 42° from c. Across weak bonds the value is the least sure: in three layered crystals, other random supercells moved it by 11 to 24%, and the ratio of the best direction to the worst by up to 37%. The middle principal value, 1.10, may be too high, since 57% of it is tunnelling between modes, which this method overestimates across weakly bound chains or molecules.", "The heat capacity is 1.44 MJ/(m³ K). In displacements as large as classical thermal motion's, the cubic forces are 14% of the harmonic ones. The strongest bonds set that figure, which says little of a loosely held atom. Over all the modes, most of which carry little heat, the phonons' widths are on average 10.3% of their frequencies, and would be 1.7% without four-phonon scattering. Four-phonon collisions make 20% of the scattering of those that carry the heat.", "Half of the heat is carried by phonons below 27 cm⁻¹, and nine tenths below 57, in a spectrum that reaches 3211 and whose widest gap runs from 2291 to 3209. Half is carried by free paths of over 11 nm, in modes that hold 1.0% of the heat capacity. Half is carried by phonons that are faster than 1.8 km/s, and half by those that live longer than 5.9 ps. These medians follow whichever modes still carry the heat, so more scattering can raise them. Those figures are of the mean over directions. In the worst one, half of the heat is carried by modes that hold 0.34% of the heat capacity, and the carriers' velocities have a median component that way of 1.7 km/s, and their lifetimes a median of 4.9 ps. In the best, those are 0.51%, 1.6 km/s and 6.1 ps.", "By frequency, 28% of the heat is carried below 20 cm⁻¹, and from there, in steps of 10 cm⁻¹, the shares are 28, 23, 6, 7, 2 and 1%, with 4% above 80. By branch, counted from the lowest at each wavevector, the first 6 carry 29, 28, 20, 6, 3 and 2%, and the other 72 together 13%.", "These are the 8 modes with the largest shares of the heat on this mesh of 225 wavevectors, each with its number of equivalent wavevectors, its frequency, speed and lifetime, and their joint share: branch 3 at q = (1/9, 0, 0), ×2, 21 cm⁻¹, 3.1 km/s, 12 ps, 4.1%; branch 3 at q = (0, 0, 1/5), ×2, 21 cm⁻¹, 2.9 km/s, 10 ps, 3.0%; branch 1 at q = (1/9, 1/5, −1/5), ×4, 18 cm⁻¹, 2.4 km/s, 10 ps, 3.0%; branch 1 at q = (1/9, 0, 0), ×2, 14 cm⁻¹, 2.4 km/s, 13 ps, 2.7%; branch 1 at q = (0, 0, 1/5), ×2, 15 cm⁻¹, 2.2 km/s, 15 ps, 2.6%; branch 2 at q = (0, 1/5, 1/5), ×4, 18 cm⁻¹, 2.4 km/s, 7.2 ps, 2.2%; branch 3 at q = (0, 1/5, 1/5), ×4, 31 cm⁻¹, 2.7 km/s, 5.3 ps, 2.1%; branch 2 at q = (1/9, 0, 0), ×2, 16 cm⁻¹, 2.3 km/s, 11 ps, 2.0%. The modes nearest Γ also stand for the longer waves that the mesh misses, so their shares, and those of the lowest frequencies, depend on the mesh. The four-phonon rates are sampled at random, so the lifetime and share of a mode that is scattered mostly that way can be far off.", "It would be 23% higher without four-phonon scattering, 1% higher with one isotope of each element, and 1% lower by relaxation times, which treat every collision as resisting the flow. Tunnelling between modes gives 47% of it, or 0.48 W/(m K), which is left out of the shares of the heat above. Our own correction for the longest sound waves, which phono3py's mesh samples poorly, gives 9% of the conductivity. In grains of 100 nm, whose walls scatter every phonon, it is 0.95 W/(m K), or 93% as much. That includes 0.48 W/(m K) of tunnelling, which was calculated again with the walls' scattering added to the modes' widths. Of the heat in those grains, tunnelling aside, half is carried below 29 cm⁻¹ and nine tenths below 59, and the lowest three branches carry 74%. With tunnelling, the conductivity within such a grain is 0.89 W/(m K) along a, 1.05 along b and 0.84 along c. Tunnelling isn't calculated again for the mean values without four-phonon scattering and with one isotope of each element, but is held at 0.48 W/(m K).", "By the fitted force constants, the lowest optical mode at Γ is 36 cm⁻¹, with 93% of its kinetic energy on Br; and the lowest mode of the waves that double the cell, at q = (0, 1/2, 0), is 18 cm⁻¹, with 61% of its kinetic energy on Br and 24% on C. Under 40 cm⁻¹ the fit can be off by tens of cm⁻¹, and can hide a weak instability. A mode can be low because its atoms are heavy, so these shares needn't show which atom is held most loosely.", "At 300 K its phonons are strongly damped. Heat then also shifts their frequencies, which is left out, and can change the value by a third or more. The widths and the four-phonon share may be too high, and the conductivity too low, since the crystal has stiff bonds, with phonons up to 3211 cm⁻¹, and where such bonds swing, as in a molecular ion, this method can overstate four-phonon scattering. Hydrogen's zero-point motion is large, and its effect on the force constants is left out. In our test, r²SCAN gave LiH 1.5 times its measured conductivity, and NaH 3 times a pressed pellet's.", "A separate calculation of its harmonic spectrum, by frozen waves, found no imaginary mode at its own wavevectors."]}, "run_times": {"this_property": ["Drawing of randomly displaced supercells: 5 s on 4 vCPUs (Intel Xeon).", "r²SCAN+rVV10 single point, 74 runs: from 6 s (78 atoms, 4 k-points) to 30 s (130 atoms, 6 k-points) on 16 vCPUs, summing to 15 min.", "r²SCAN DFPT permittivity and Born charges with their ground state (26 atoms, 36 k-points, further k-points of its own for the field's response): 29 s on 16 vCPUs (Intel Xeon).", "phono3py and FourPhonon, phonon Boltzmann transport with three-phonon scattering and randomly sampled four-phonon processes, after a fit of force constants to given forces (26 atoms, 225 three-phonon q-points): 5.7 min on 16 vCPUs (Intel Xeon).", "Together these used 5.5 vCPU-hours."]}}